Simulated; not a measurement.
{"material": "HfO2 with Co on 6.25% of the cation sites and compensating vacancies on 3.12% of the O sites, stress-free", "wanted": "its permittivity, stiffness and piezoelectric constants", "series": ["HfO2 with 2 X on cation sites and 2 anion vacancies, in a cell of 32 formula units, stress-free: the element X changes", "Fluorite oxides with 2 Co on cation sites and 2 anion vacancies, in a cell of 32 formula units, stress-free: the host changes", "HfO2 with n Co on cation sites and n anion vacancies, in a cell of 32 formula units, stress-free: the number n changes"], "method": "Plane-wave PAW DFT in our DFT code, at 0 K, in a neutral periodic cell of 32 formula units, Hf30Co2O62, with a smooth cutoff centred at 570 eV (510 in HSE06). Structures were searched with the learned potential PET-MAD, and relaxed on the forces of r²SCAN+rVV10. The cations are in one fixed quasi-random arrangement. Vacancies and guest anions are on the lowest sites that a search of each stress-free phase found. The search for the tetragonal phase leans against forms in which Hf and Zr lose their eighth bond, so such a form can lie lower. The cell's edges are relaxed and its angles held, but for the monoclinic one. The moments of Co start high and parallel, and there is no Hubbard U. Values in r²SCAN, PBEsol, LDA and HSE06 are each relaxed again in that functional, on its own lattice. Gaps are between the last filled and the first empty level on four k-points that include Γ, after a search for lower electronic states. Optical permittivities and Born charges are by perturbation theory, on k-points that our DFT code refines. The ions' harmonic response, the stiffness and the Berry phases are by finite differences on the k-point (¼, ¼, ¼), and in HSE06 on those four points.", "definitions": "Permittivities are relative and at fixed strain, stiffnesses are at fixed field, and piezoelectric constants are the proper ones. All are those of one domain, with no part from moving walls, hopping defects or a change of phase. Axes 1, 2 and 3 are x, y and z, which lie along or near each cell's a, b and c. In the polar phase a is the long axis, and c points along the polarisation as counted from the fluorite structure. The tetragonal phase has a cell like the fluorite's, and its fourfold axis is that of its largest shift, which is usually a. d33f is along c, with the plane across it clamped. A mean is a third of the trace. The effective polar frequency is that at which one vibration with all the Born charges' strength would give the ions' part of the permittivity. The shifts are means along axis 3, for a field or a strain along it, and linearity is tested only there. Coordinations are Hoppe's effective ones.", "known_errors": ["Mean errors of r²SCAN+rVV10 against measurements at room temperature, with marks that were set beforehand: monoclinic and polar fluorites' static permittivity, 17% on 4 values (mark 25%); bulk yttria-stabilised zirconia's static permittivity, 21% on 4 values (mark 20%) and 44% on 1 change with doping, which misses; doped tetragonal and cubic films' static permittivity, 41% on 6 values (mark 25%), which misses; yttria-stabilised zirconia's optical permittivity, 9% on 1 value (mark 10%).", "For HfO2 and its alloys alone, the sizes were off by these amounts: static permittivity −31 to +145% (8 values).", "For ZrO2 and its alloys alone, the sizes were off by these amounts: static permittivity −11 to +27% (6 values); optical permittivity +9% (1 value).", "Laboratories differ by up to about half on these permittivities. Stiffnesses, piezoelectric constants, strained films and uncompensated vacancies weren't checked against measurements.", "Against denser k-meshes, in one or two doped cells, the semilocal permittivities, stiffnesses and e33 moved by 0.2% at most, and the shears' e by under 2%, but the one k-point splits tetragonal HfO2's two equal principal values by up to 6%.", "In 16 polar cells VASP, along our DFT code's patterns of shifts, differed on average by 2.9% in the ions' part of ε33, 3.7% in e33 and 0.6% in C33.", "In 3 doped hafnias, the standard deviation between two or three quasi-random arrangements was 0 to 2% in the monoclinic phase's mean static permittivity, 1 to 5% in the polar one's, 18 to 39% in the tetragonal one's and 7 to 43% in e33.", "In 5 doped zirconias, the standard deviation between two or three quasi-random arrangements was 0 to 1% in the monoclinic phase's mean static permittivity, 1 to 10% in the polar one's, 2 to 7% in the tetragonal one's and 3 to 32% in e33."], "doubts": ["Some of these results are doubtful; see the notes after them."], "phases": {"polar orthorhombic (Pca2₁)": {"mean_static_permittivity": {"r²SCAN+rVV10": 20.7, "r²SCAN": 21.3, "PBEsol": 22.1, "HSE06": 20.5}, "static_permittivity_11_22_33": {"r²SCAN+rVV10": [18.6, 21.5, 21.9], "r²SCAN": [19.0, 22.3, 22.6], "PBEsol": [19.8, 23.4, 23.2], "HSE06": [18.1, 21.3, 22.0]}, "mean_optical_permittivity": {"r²SCAN+rVV10": 4.7, "r²SCAN": 4.67, "PBEsol": 5.17, "HSE06": 4.35}, "e33_C_per_m2": {"r²SCAN+rVV10": -1.16, "r²SCAN": -1.07, "PBEsol": -1.17, "HSE06": -1.08}, "e31_C_per_m2": {"r²SCAN+rVV10": -1.39, "r²SCAN": -1.69, "PBEsol": -1.5, "HSE06": -1.73}, "e32_C_per_m2": {"r²SCAN+rVV10": -1.44, "r²SCAN": -1.46, "PBEsol": -1.46, "HSE06": -1.42}, "e15_C_per_m2": {"r²SCAN+rVV10": -0.22, "r²SCAN": -0.28, "PBEsol": -0.22, "HSE06": -0.3}, "e24_C_per_m2": {"r²SCAN+rVV10": 0.54, "r²SCAN": 0.5, "PBEsol": 0.55, "HSE06": 0.42}, "d33_pm_per_V": {"r²SCAN+rVV10": -1.5, "r²SCAN": -1.0, "PBEsol": -1.5, "HSE06": -1.1}, "d31_pm_per_V": {"r²SCAN+rVV10": -2.5, "r²SCAN": -3.8, "PBEsol": -3.0, "HSE06": -4.2}, "d32_pm_per_V": {"r²SCAN+rVV10": -2.4, "r²SCAN": -2.2, "PBEsol": -2.5, "HSE06": -2.0}, "d15_pm_per_V": {"r²SCAN+rVV10": -2.7, "r²SCAN": -3.7, "PBEsol": -3.0, "HSE06": -4.1}, "d24_pm_per_V": {"r²SCAN+rVV10": 6.3, "r²SCAN": 6.0, "PBEsol": 7.1, "HSE06": 4.9}, "d33f_pm_per_V": {"r²SCAN+rVV10": -2.96, "r²SCAN": -2.73, "PBEsol": -3.17, "HSE06": -2.74}, "C11_C22_C33_GPa": {"r²SCAN+rVV10": [367, 382, 392], "r²SCAN": [343, 379, 391], "PBEsol": [341, 360, 370], "HSE06": [334, 385, 395]}, "C23_C13_C12_GPa": {"r²SCAN+rVV10": [129, 114, 141], "r²SCAN": [126, 104, 129], "PBEsol": [123, 109, 131], "HSE06": [126, 98, 124]}, "C44_C55_C66_GPa": {"r²SCAN+rVV10": [85, 81, 118], "r²SCAN": [83, 75, 113], "PBEsol": [78, 74, 110], "HSE06": [85, 73, 112]}, "Hill_bulk_and_shear_moduli_GPa": {"r²SCAN+rVV10": [212, 105], "r²SCAN": [203, 102], "PBEsol": [200, 97], "HSE06": [200, 102]}, "gap_eV": {"r²SCAN+rVV10": 2.05, "r²SCAN": 2.12, "PBEsol": 0.66, "LDA": 0.26, "HSE06": 4.39}, "lattice_constants_A": {"r²SCAN+rVV10": [5.214, 5.011, 5.065], "r²SCAN": [5.231, 5.025, 5.08], "PBEsol": [5.213, 5.011, 5.062], "LDA": [5.164, 4.969, 5.016], "HSE06": [5.233, 5.03, 5.083]}, "no_value": {"LDA": "Its gap is under 0.3 eV, so no response was calculated."}, "what_explains_them_in_r²SCAN+rVV10": {"volume_per_cation_site_A3": 33.09, "density_g_per_cm3": 10.139, "by_element": {"Co": {"coordination": 5.5, "bond_A": 2.114, "bader_charge_e": 1.36, "mean_born_charge_e": 2.28, "shift_against_O_pm_per_MV_per_cm": 1.01, "shift_against_O_pm_per_percent_of_strain": -2.0}, "Hf": {"coordination": 6.6, "bond_A": 2.123, "bader_charge_e": 2.72, "mean_born_charge_e": 5.16, "shift_against_O_pm_per_MV_per_cm": 0.72, "shift_against_O_pm_per_percent_of_strain": -0.86}, "O": {"coordination": 3.4, "bond_A": 2.122, "bader_charge_e": -1.36, "mean_born_charge_e": -2.57}}, "largest_shear_stress_that_the_held_shape_leaves_GPa": 0.4, "anions'_mean_polar_shift_A": 0.263, "moment_muB": 6.0, "vacancies'_and_guest_anions'_sites": [{"what": "anion vacancy", "bonded_sites": ["Co", "Hf", "Hf"], "nearest_dopant_A": 2.0, "nearest_vacancy_A": 6.9}, {"what": "anion vacancy", "bonded_sites": ["Co", "Hf", "Hf"], "nearest_dopant_A": 2.0, "nearest_vacancy_A": 6.9}], "effective_polar_frequency_per_cm": 307, "ions'_part_of_the_permittivity_33": {"linear": 17.3, "between fields of ±1 MV/cm": 17.3}, "with_the_ions_clamped": {"e33_C_per_m2": 0.56, "C33_GPa": 438}, "ions'_part_of_e33_C_per_m2": {"linear": -1.71, "between strains of ±0.5%": -1.72}}}, "tetragonal (P4₂/nmc)": {"mean_static_permittivity": {"r²SCAN+rVV10": 31.9, "r²SCAN": 34.7, "PBEsol": 35.6, "LDA": 49.9, "HSE06": 32.2}, "static_permittivity's_principal_values": {"r²SCAN+rVV10": [19.4, 31.0, 45.1], "r²SCAN": [19.3, 32.4, 52.3], "PBEsol": [20.9, 32.8, 53.1], "LDA": [20.5, 40.7, 88.3], "HSE06": [18.9, 29.9, 47.7]}, "mean_optical_permittivity": {"r²SCAN+rVV10": 4.71, "r²SCAN": 4.68, "PBEsol": 5.16, "LDA": 5.24, "HSE06": 4.37}, "Hill_bulk_and_shear_moduli_GPa": {"r²SCAN+rVV10": [177, 73]}, "gap_eV": {"r²SCAN+rVV10": 2.27, "r²SCAN": 2.3, "PBEsol": 0.86, "LDA": 0.56, "HSE06": 4.89}, "lattice_constants_A": {"r²SCAN+rVV10": [5.137, 5.06, 5.054], "r²SCAN": [5.159, 5.073, 5.069], "PBEsol": [5.134, 5.059, 5.054], "LDA": [5.077, 5.009, 5.002], "HSE06": [5.154, 5.075, 5.072]}, "share_of_Hf_and_Zr_with_eight_bonds_of_those_that_vacancies_allow": {"r²SCAN+rVV10": 0.53, "r²SCAN": 0.53, "PBEsol": 0.53, "LDA": 0.76, "HSE06": 0.53}, "what_explains_them_in_r²SCAN+rVV10": {"volume_per_cation_site_A3": 32.84, "density_g_per_cm3": 10.214, "by_element": {"Co": {"coordination": 5.0, "bond_A": 2.062, "bader_charge_e": 1.38, "mean_born_charge_e": 2.32, "shift_against_O_pm_per_MV_per_cm": 1.22}, "Hf": {"coordination": 6.7, "bond_A": 2.132, "bader_charge_e": 2.73, "mean_born_charge_e": 5.18, "shift_against_O_pm_per_MV_per_cm": 1.2}, "O": {"coordination": 3.4, "bond_A": 2.13, "bader_charge_e": -1.37, "mean_born_charge_e": -2.58}}, "largest_shear_stress_that_the_held_shape_leaves_GPa": 0.9, "anions'_mean_tetragonal_shift_along_a_b_c_A": [0.25, 0.0, 0.04], "moment_muB": 6.0, "vacancies'_and_guest_anions'_sites": [{"what": "anion vacancy", "bonded_sites": ["Co", "Hf", "Hf", "Hf"], "nearest_dopant_A": 2.1, "nearest_vacancy_A": 5.7}, {"what": "anion vacancy", "bonded_sites": ["Co", "Hf", "Hf", "Hf"], "nearest_dopant_A": 2.1, "nearest_vacancy_A": 5.7}], "effective_polar_frequency_per_cm": 235, "ions'_part_of_the_permittivity_33": {"linear": 28.9, "between fields of ±1 MV/cm": 29.0}}}, "monoclinic (P2₁/c)": {"mean_static_permittivity": {"r²SCAN+rVV10": 16.8, "r²SCAN": 17.2, "PBEsol": 17.9, "LDA": 17.1, "HSE06": 16.5}, "static_permittivity's_principal_values": {"r²SCAN+rVV10": [14.1, 17.7, 18.5], "r²SCAN": [14.6, 18.1, 18.9], "PBEsol": [15.1, 18.8, 19.7], "LDA": [14.4, 18.0, 19.0], "HSE06": [14.3, 17.3, 18.0]}, "mean_optical_permittivity": {"r²SCAN+rVV10": 4.56, "r²SCAN": 4.52, "PBEsol": 5.0, "LDA": 5.09, "HSE06": 4.21}, "Hill_bulk_and_shear_moduli_GPa": {"r²SCAN+rVV10": [198, 95]}, "gap_eV": {"r²SCAN+rVV10": 2.14, "r²SCAN": 2.2, "PBEsol": 0.86, "LDA": 0.49, "HSE06": 4.57}, "lattice_constants_A": {"r²SCAN+rVV10": [5.268, 5.101, 5.159], "r²SCAN": [5.293, 5.122, 5.163], "PBEsol": [5.274, 5.105, 5.154], "LDA": [5.222, 5.058, 5.115], "HSE06": [5.298, 5.134, 5.161]}, "what_explains_them_in_r²SCAN+rVV10": {"angles_deg": [90.0, 90.0, 99.6], "volume_per_cation_site_A3": 34.17, "density_g_per_cm3": 9.817, "by_element": {"Co": {"coordination": 5.5, "bond_A": 2.111, "bader_charge_e": 1.36, "mean_born_charge_e": 2.22, "shift_against_O_pm_per_MV_per_cm": 0.62}, "Hf": {"coordination": 6.6, "bond_A": 2.118, "bader_charge_e": 2.72, "mean_born_charge_e": 5.1, "shift_against_O_pm_per_MV_per_cm": 0.5}, "O": {"coordination": 3.4, "bond_A": 2.119, "bader_charge_e": -1.36, "mean_born_charge_e": -2.54}}, "largest_shear_stress_that_the_held_shape_leaves_GPa": 0.2, "moment_muB": 6.0, "vacancies'_and_guest_anions'_sites": [{"what": "anion vacancy", "bonded_sites": ["Co", "Hf", "Hf"], "nearest_dopant_A": 2.1, "nearest_vacancy_A": 7.5}, {"what": "anion vacancy", "bonded_sites": ["Co", "Hf", "Hf"], "nearest_dopant_A": 2.1, "nearest_vacancy_A": 7.5}], "effective_polar_frequency_per_cm": 345, "ions'_part_of_the_permittivity_33": {"linear": 13.0, "between fields of ±1 MV/cm": 13.1}}}}, "changes": {"from": "HfO2, stress-free", "the polar phase's mean static permittivity": {"r²SCAN+rVV10": -0.2, "r²SCAN": -0.3, "PBEsol": -0.2, "HSE06": -0.3, "methods_agree_on_the_sign": "too close to tell"}, "the polar phase's e33, in C/m²": {"r²SCAN+rVV10": 0.24, "r²SCAN": 0.2, "PBEsol": 0.17, "HSE06": 0.22, "methods_agree_on_the_sign": "yes"}, "the polar phase's d33 with its plane clamped, in pm/V": {"r²SCAN+rVV10": 0.46, "r²SCAN": 0.37, "PBEsol": 0.25, "HSE06": 0.37, "methods_agree_on_the_sign": "yes"}, "the tetragonal phase's mean static permittivity": {"r²SCAN+rVV10": -47.7, "r²SCAN": -87.4, "PBEsol": -49.8, "LDA": -6.3, "HSE06": -49.1, "methods_agree_on_the_sign": "yes"}, "the monoclinic phase's mean static permittivity": {"r²SCAN+rVV10": -0.5, "r²SCAN": -0.4, "PBEsol": -0.3, "LDA": -0.4, "HSE06": -0.5, "methods_agree_on_the_sign": "yes"}}, "r²SCAN+rVV10_structure_of_the_polar_phase": {"cell_A": [[10.429, 0.0, 0.0], [0.0, 10.022, 0.0], [0.0, 0.0, 10.13]], "fractional_positions": {"Co": "0.9683 0.9769 0.9815; 0.7769 0.4723 0.7396", "Hf": "0.9826 0.9905 0.5049; 0.0115 0.7544 0.7537; 0.0172 0.7598 0.2499; 0.9789 0.4886 0.9927; 0.9794 0.4939 0.5060; 0.0150 0.2564 0.7514; 0.0108 0.2674 0.2658; 0.7670 0.9872 0.7485; 0.7739 0.9960 0.2501; 0.7404 0.7663 0.0171; 0.7343 0.7583 0.4991; 0.7673 0.4938 0.2515; 0.7387 0.2560 0.0015; 0.7336 0.2594 0.5037; 0.4835 0.9901 0.9965; 0.4826 0.9949 0.4981; 0.4990 0.7650 0.7385; 0.5151 0.7613 0.2514; 0.4939 0.4928 0.0009; 0.4867 0.4892 0.5026; 0.5234 0.2614 0.7512; 0.5192 0.2584 0.2509; 0.2564 0.9922 0.7538; 0.2634 0.9902 0.2507; 0.2288 0.7596 0.0018; 0.2299 0.7586 0.4997; 0.2678 0.4931 0.7489; 0.2678 0.4916 0.2466; 0.2523 0.2649 0.9917; 0.2346 0.2592 0.4998", "O": "0.8555 0.8399 0.8695; 0.8806 0.8496 0.6240; 0.8683 0.8573 0.3757; 0.8797 0.8502 0.1291; 0.9231 0.5853 0.8209; 0.8148 0.5887 0.5633; 0.9343 0.5899 0.3208; 0.8141 0.5880 0.0685; 0.8786 0.3370 0.8804; 0.8842 0.3464 0.6224; 0.8662 0.3568 0.3778; 0.8877 0.3576 0.1296; 0.9339 0.0799 0.8025; 0.8113 0.0841 0.5667; 0.9362 0.0930 0.3258; 0.8367 0.0964 0.0754; 0.6126 0.8646 0.8752; 0.6276 0.8943 0.6262; 0.6160 0.8962 0.3754; 0.6339 0.9030 0.1259; 0.5681 0.6601 0.5743; 0.6835 0.6637 0.3167; 0.5712 0.6617 0.0703; 0.6236 0.3934 0.8776; 0.6324 0.3929 0.6258; 0.6180 0.3964 0.3759; 0.6377 0.3927 0.1270; 0.6793 0.1480 0.8288; 0.5665 0.1597 0.5717; 0.6850 0.1620 0.3196; 0.5667 0.1573 0.0712; 0.3591 0.8573 0.8726; 0.3752 0.8602 0.6222; 0.3662 0.8544 0.3744; 0.3854 0.8563 0.1222; 0.4478 0.5922 0.8206; 0.3212 0.5946 0.5745; 0.4334 0.5896 0.3191; 0.3170 0.5860 0.0671; 0.3753 0.3599 0.8719; 0.3839 0.3547 0.6249; 0.3667 0.3564 0.3736; 0.3905 0.3567 0.1231; 0.4295 0.0916 0.8220; 0.3138 0.0915 0.5723; 0.4321 0.0916 0.3211; 0.3087 0.0901 0.0698; 0.1103 0.8887 0.8779; 0.1292 0.8942 0.6274; 0.1163 0.8949 0.3784; 0.1359 0.8893 0.1304; 0.1833 0.6584 0.8200; 0.0678 0.6590 0.5730; 0.1851 0.6586 0.3213; 0.0692 0.6489 0.0751; 0.1250 0.3978 0.8765; 0.1351 0.3947 0.6273; 0.1164 0.3995 0.3769; 0.1342 0.3591 0.1239; 0.1777 0.1581 0.8331; 0.0677 0.1610 0.5681; 0.1799 0.1603 0.3164"}}, "notes_on_the_results": {"doubts": ["In every method the tetragonal cell has distorted with the cell's own period, and only 53 to 76% of the Hf and Zr that could have eight bonds keep them. That can halve its permittivity.", "In LDA the tetragonal phase's gap is under 0.6 eV, where a functional's error in the gap can weigh heavily on the responses.", "In LDA the monoclinic phase's gap is under 0.6 eV, where a functional's error in the gap can weigh heavily on the responses."]}, "run_times": ["one phase's search with PET-MAD, and its r²SCAN+rVV10 relaxations in our DFT code, 3 runs (94 atoms): 3,171 to 3,492 s each on 4 vCPUs (AMD EPYC).", "one phase's search with PET-MAD, and its r²SCAN+rVV10 relaxations in our DFT code, 3 runs (94 atoms): 3,163 to 4,356 s each on 8 vCPUs (AMD EPYC).", "r²SCAN+rVV10 relaxations and responses to fields and strains, for 3 phases, in our DFT code (94 atoms): 16,309 s on 16 vCPUs (AMD EPYC).", "the phases relaxed again in r²SCAN, in our DFT code, with steps from PET-MAD (94 atoms): 587 s on 8 vCPUs (AMD EPYC).", "r²SCAN relaxations and responses to fields and strains, for 3 phases, in our DFT code (94 atoms): 11,173 s on 16 vCPUs (AMD EPYC).", "the phases relaxed again in PBEsol, in our DFT code, with steps from PET-MAD (94 atoms): 300 s on 8 vCPUs (AMD EPYC).", "PBEsol relaxations and responses to fields and strains, for 3 phases, in our DFT code (94 atoms): 3,118 s on 16 vCPUs (AMD EPYC).", "the phases relaxed again in LDA, in our DFT code, with steps from PET-MAD (94 atoms): 296 s on 8 vCPUs (AMD EPYC).", "LDA relaxations and responses to fields and strains, for 3 phases, in our DFT code (94 atoms): 1,283 s on 16 vCPUs (AMD EPYC).", "HSE06 relaxations and responses to fields and strains, for 3 phases, in our DFT code (94 atoms): 1,971 s on one H200."]}